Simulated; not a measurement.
{"formula": "Er5Mo2O12", "space_group": "C2", "property": "band gap and magnetic moments under pressure", "method": {"name": "r²SCAN+U (U = 2.7 eV on Mo), from cells of slightly less and more volume with the shape and atoms relaxed, at 0 K", "program": "our DFT code", "known_error": "In our tests of r²SCAN on nine mostly stiff crystals without moments, the gap's dE/d ln V was on average 1.0 eV from the measured one and its dE/dP 7 meV per GPa, though a soft crystal's error per GPa can be many times that, and those tests say nothing of a magnet's slopes; none of those tests used our PAW files with 4f in the core."}, "notes": ["With 4f held in the core, the band edges are those of the other electrons, and the real crystal may have a 4f level between them.", "The remaining notes are on the crystal's structure and ground state.", "Er is calculated as trivalent, with its 4f electrons held in the core, so their moment and levels are left out. Its PAW file is pslibrary's, regenerated with an added f projector that was set by agreement with VASP.", "The gap in r²SCAN+U may be too narrow, but a U on Mo or W can also open a gap in a crystal that is really a metal.", "r²SCAN+U can choose the wrong magnetic order, or give one to a crystal that really has none.", "A U can give moments to a compound with one d electron that really has none, as it does the metal SrVO₃, and VO₂, whose ions really pair.", "With a U, an order of the d orbitals can distort a crystal far more than it really does."], "structure": {"cell": {"a": 12.12, "b": 5.702, "c": 7.407, "beta": 107.99}, "sites": [["Er", "2a", 0, 0, 0], ["Er", "4c", 0.1862, 0.4955, 0.3214], ["Er", "4c", 0.1958, 0.4996, 0.8615], ["Mo", "2b", 0, 0.2054, 0.5], ["Mo", "2b", 0, 0.7613, 0.5], ["O", "4c", 0.0003, 0.4869, 0.6861], ["O", "4c", 0.0014, 0.9852, 0.2955], ["O", "4c", 0.1531, 0.2496, 0.0718], ["O", "4c", 0.1559, 0.7452, 0.0761], ["O", "4c", 0.1607, 0.2504, 0.5838], ["O", "4c", 0.1701, 0.7328, 0.5855]], "relaxed_in": "r²SCAN+U (U = 2.7 eV on Mo)", "starting_structure": "a calculated one from the Materials Project"}, "values": {"gap_slope_with_pressure_meV_per_GPa": -17.6, "gap_slope_with_log_volume_eV": 3.05, "least_direct_gap_slope_with_log_volume_eV": 3.19, "log_moment_slope_with_log_volume": 4.96, "hydrostatic_bulk_modulus_GPa": 173}, "ground_state": {"method": "r²SCAN+U", "program": "our DFT code", "energy_above_hull_meV_per_atom": 0, "band_gap_eV": 1.34, "magnetic_order_without_4f_moments": "antiferromagnetic"}, "notes_on_the_results": {"notes": ["With 2% less and more volume (steps of 0.02 in ln V), and the shape and atoms relaxed, in the same magnetic order, the pressure changes by +3.64 and −3.29 GPa, which is a bulk modulus of 173 GPa. Each 1% of volume changes a by 0.29%, b by 0.41% and c by 0.29%, and the angles too.", "The r²SCAN+U gap changes by −65 meV when squeezed and by +57 meV when stretched, so dE/d ln V is 3.05 eV and dE/dP is −17.6 meV per GPa.", "The least direct gap changes by −66 meV when squeezed and by +62 meV when stretched, so its dE/d ln V is 3.19 eV and its dE/dP is −18.4 meV per GPa.", "The integral of the spin density's size, which is 0.09 μB per atom, changes by −8.90% when squeezed and by +10.96% when stretched, so d ln m/d ln V is 4.96.", "The remaining notes are on the crystal's structure and ground state.", "The crystal's relaxation began in space group C2/m with 19 atoms in the primitive cell, and didn't keep that symmetry."]}, "run_times": {"this_property": ["Our DFT code, r²SCAN+U relaxation in a fixed cell, 11 runs (38 atoms, 90 k-points, spin-polarised): from 6.7 min (9 steps) to 40 min (15 steps) on 16 vCPUs, summing to 3.9 h.", "Our DFT code, r²SCAN+U single point with band energies, 3 runs (38 atoms, 90 k-points, bands at 42 k-points, spin-polarised): 2.2 to 5.7 min each on 16 vCPUs (Intel Xeon), summing to 13 min.", "Together these used 66 vCPU-hours."]}}